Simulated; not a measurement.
{"formula": "KAgH2", "space_group": "I-42d", "property": "relaxed structure and formation energy", "method": {"name": "r²SCAN", "program": "dft", "known_error": "On compounds other than oxides and halides in our tests, it missed measured formation enthalpies by 0.06 eV per atom and volumes by 1.6% on average. Its competing phases and elements may have used any of our builds. Put on one zero, their energies agreed within 0.13 meV per atom in nine of ten, but about one magnetic run in fifty ended in another state."}, "notes": ["The hull is built from a list of measured and predicted phases of these elements, in the same method. Most of those were relaxed by a learned potential and then loosely by DFT, which in a few left the potential's cell as it was.", "In our tests the cohesive energies of 22 transition metals missed by 0.4 eV per atom on average, and a compound carries its elements' errors in proportion.", "The formation energy leaves out zero-point energy, which matters with so much hydrogen.", "The formation energy is relative to bcc K, fcc Ag and H₂ molecules.", "Our list of phases has no other structure of this formula, so none was compared.", "The gap in r²SCAN is typically 20 to 30% too narrow, by our tests."], "values": {"formation_energy_eV_per_atom": -0.119, "energy_above_hull_meV_per_atom": 38, "cohesive_energy_eV_per_atom": 2.22, "band_gap_eV": 2.65, "gap_is_direct": false, "least_direct_gap_eV": 3.11, "density_g_per_cm3": 3.88, "volume_Å3_per_atom": 15.95, "magnetic_order": "none", "dimensions_of_bonding": 3, "is_polar": false, "nearest_neighbours_Å": {"Ag–H": 1.85, "K–H": 2.79}, "neighbours": {"K": "8 H (4 at 2.79 and 4 at 3.34 Å)", "Ag": "4 H at 1.85 Å [AgH₄ tetrahedron, angles 106 to 116°]", "H": "2 Ag at 1.85 Å (138° apart) and 4 K (2 at 2.79 and 2 at 3.34 Å)"}, "shortest_distances_of_other_pairs_Å": {"K–K": 3.46, "K–Ag": 3.46, "Ag–Ag": 3.46}, "lowest_mixture_of_other_formulas": [{"formula": "K2AgH3", "space_group": "Cmce", "share_of_atoms": 0.75, "formation_energy_eV_per_atom": -0.209, "structure_is_by_analogy": true}, {"formula": "Ag", "share_of_atoms": 0.125}, {"formula": "H2", "share_of_atoms": 0.125}], "energy_above_that_mixture_meV_per_atom": 38}, "structure": {"cell": {"a": 5.691, "c": 7.876}, "sites": [["K", "4a", 0, 0, 0], ["Ag", "4b", 0, 0, 0.5], ["H", "8d", 0.3844, 0.25, 0.125]], "relaxed_in": "r²SCAN", "before_relaxation": {"source": "a calculated one from the Alexandria database", "space_group": "I-42d", "cell": {"a": 5.699, "c": 7.949}, "sites": [["K", "4a", 0, 0, 0], ["Ag", "4b", 0, 0, 0.5], ["H", "8d", 0.3815, 0.25, 0.125]]}}, "notes_on_the_results": {"notes": ["DFT reaches this structure both by itself and after a learned potential has taken the relaxation's first steps. No distortion of lower symmetry was looked for, except any that an order of spins or orbitals brings, so the crystal may be unstable against one.", "Through its 4 H, Ag shares corners with 4 Ag (Ag–H–Ag 138°). That count leaves out K.", "No moments survive from a start with parallel spins.", "The band gap is indirect, from Γ to a point near k = (0.36, 0.36, 0). The least direct gap lies at Γ. Here k is in the reciprocal axes of the conventional cell."]}, "run_times": {"relaxation_and_ground_state": ["The learned potential PET-MAD, first guess at the structure, which DFT may not use (8 atoms): 13 s on 4 vCPUs (AMD EPYC).", "r²SCAN single point, 3 runs (8 atoms): from 8 s (75 k-points, spin-polarised) to 12 s (7×7×7 k-mesh) on 4 vCPUs (Intel Xeon), summing to 30 s.", "r²SCAN relaxation, 3 runs (8 atoms, 75 k-points): from 8 s (2 steps) to 11 s (6 steps) on 4 vCPUs (Intel Xeon), summing to 27 s.", "r²SCAN single point with band energies, 2 runs (8 atoms, 75 k-points): 9 s (bands at 18 k-points) and 12 s (bands at 62 k-points) on 4 vCPUs (Intel Xeon).", "Together these used 6.1 vCPU-minutes."]}}